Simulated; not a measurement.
{"formula": "Ti3NbFe", "space_group": "C2/m", "property": "magnetic moments under pressure", "method": {"name": "r²SCAN, from cells of slightly less and more volume with the shape and atoms relaxed, at 0 K", "program": "dft", "known_error": "In our tests of r²SCAN on three strongly magnetic metals, the net moment's fall with pressure was within 12% of the measured one in two of them, but three times too small in YFe₂, and in 29 crystals whose d ln m/d ln V was 1 or more, another meta-GGA found no magnetic order in half, and typically differed by a factor of two in the rest."}, "notes": ["The remaining notes are on the crystal's structure and ground state.", "r²SCAN puts the magnetic metals Cr, Fe and Co too low in energy beside many of their compounds, so one that has been made can seem unstable, most of all where that element is among its competing phases.", "r²SCAN can give a metal moments that are too large, or that the real one lacks, and can choose the wrong order."], "caution": "The crystal's structure or ground state is in some doubt; see the notes after the results.", "values": {"log_moment_slope_with_log_volume": 6.82, "hydrostatic_bulk_modulus_GPa": 126}, "structure": {"cell": {"a": 15.701, "b": 3.028, "c": 6.779, "beta": 102.81}, "sites": [["Ti", "4i", 0.0023, 0, 0.2129], ["Ti", "4i", 0.1873, 0, 0.879], ["Ti", "4i", 0.199, 0, 0.3251], ["Nb", "4i", 0.401, 0, 0.4521], ["Fe", "4i", 0.401, 0, 0.9448]], "relaxed_in": "r²SCAN", "starting_structure": "a calculated one from the Alexandria database"}, "ground_state": {"method": "r²SCAN", "program": "dft", "energy_above_hull_meV_per_atom": 66, "magnetic_order": "ferrimagnetic", "kind_of_order_is_decided_in_this_method": false}, "notes_on_the_results": {"notes": ["With 2% less and more volume (steps of 0.02 in ln V), and the shape and atoms relaxed, in the same magnetic order, the pressure changes by +2.60 and −2.43 GPa, which is a bulk modulus of 126 GPa. Each 1% of volume changes a by 0.28%, b by 0.34% and c by 0.39%, and the angles too.", "The integral of the spin density's size, which is 0.54 μB per atom, changes by −14.12% when squeezed and by +13.15% when stretched, so d ln m/d ln V is 6.82. The net moment changes by −0.068 and +0.075 μB per formula unit.", "The remaining notes are on the crystal's structure and ground state.", "The magnetic order is undecided, since the lowest states are too close to rank with confidence."]}, "run_times": {"this_property": ["r²SCAN relaxation in a fixed cell, 9 runs (10 atoms, 648 k-points, spin-polarised): from 51 s (1 step) to 2.3 min (4 steps) on 16 vCPUs (Intel Xeon), summing to 15 min."]}}